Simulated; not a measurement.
{"film": "amorphous In–Ga–Zn oxide (In:Ga:Zn = 1:3:6)", "defect": "one added H", "series": "Added H atoms in amorphous In–Ga–Zn oxide (In:Ga:Zn = 1:3:6), from site to site", "method": "Plane-wave PAW DFT in our DFT code, at the one k-point (¼, ¼, ¼) and at the film's own fixed lattice. r²SCAN found the structures, with the middle of a smooth cutoff at 330 eV in the searches and then at 540 eV. HSE06, DD-PBE0 and HISS are single points at those structures, at 510 eV. DD-PBE0 has 1/ε∞ = 0.288 of exact exchange, by the film's calculated ε∞, and HISS is a double range-separated hybrid. An even number of electrons was relaxed without spin, and then tested for a lower magnetic state in r²SCAN, but in the hybrids only at saddles with a narrow gap. \"HSE06, relaxed\" is no single point, but has each structure converged again in HSE06. At each charge DFT relaxed starting structures about the site, and for a full shell that stayed there a learned potential proposed more. The lowest form at the site was taken, which needn't be the lowest in the cell. Where hops were searched, it then settled, step by step, into any lower minimum that it reaches with its electrons kept, either over less than 0.2 eV or, if that minimum is no hop away, by a way no higher than its lowest hop. Values are for the settled form unless they say otherwise. H was searched throughout one sphere, of radius 3.5 Å about an O, so its forms lie at different places. At +1 it's a hydroxyl. At −1 it was searched as H⁻ on metal, and separately as a hydroxyl beside two electrons that metals trap within 4.2 Å of the H, and a level takes the lower of those in each method unless it says otherwise. That second search mostly began by drawing two metals together as the O between them made way. It had no learned potential, hops or settling, so how fast its form arises is unknown, and charge 0 wasn't started from it. A formation energy has the Fermi level at the conduction edge, counts O from ½O₂ and H from ½H₂ at rest, and has Kumagai and Oba's correction for a charge's images. A level (q/q′) is the Fermi level at which those charges tie. Levels are counted from the same method's conduction edge in the perfect cell, with its atoms at rest, so a negative one is in the gap and a positive one in the band. That edge is at Γ, from a 2×2×2 mesh. Electrons that spread over more than a quarter of the atoms are the band's, and give no value. Atoms' shares and charges, lengths and harmonic wavenumbers are r²SCAN's. A free energy adds the ideal gas and three modes for each atom that comes or goes, and no other change in the film's vibrations or edges. To see whether the glass itself had relaxed, each full shell's form was undone, with any missing O put back in the best of up to 25 holes. A form one hop away wasn't, and may include such a gain. It's the end of one of the lowest few hops, and others may end lower. In, Ga and Zn count as bonded to O within 2.65, 2.35 and 2.5 Å, and to H within 2.45, 2.2 and 2.25. A bond to O is broken or made if it passes that by 0.15 Å on both sides. Coordinates are in Å from the O, the vacant site, the H or the middle of two H.", "film's_making": "The film is modelled by 8 cubic, periodic and stoichiometric cells of 154 atoms, with no surface and no hydrogen of their own. A learned potential cooled each from a melt, at 10 K/ps from 1,900 to 700 K, at no pressure. r²SCAN relaxed the cells to zero pressure, though a cube keeps a shear stress of about 1 GPa, and aged them: it put a vacancy (neutral, and +2) or a proton at each O, or a hydride beside each metal atom, relaxed, undid that and relaxed again, and kept any form that was over 0.04 eV lower with no O–O or metal–metal bond. A wider search can still find lower ones. A sputtered or ALD film isn't made so, and its structure may differ.", "known_errors": "At 34 sites r²SCAN's search was repeated with twice the effort and another seed. Of their 60 forms, 49 kept their energy within 0.05 eV. Seven came out lower, by up to 0.4 eV (about 30% of r²SCAN's gap), and four higher, by up to 0.75. Forms in five compositions were relaxed again in cells eight times as large, in r²SCAN at the lower cutoff and with no new search. Some bare vacancies then gave their electrons to the band, and fell by 0.4 to 1.5 eV (30% of r²SCAN's gap or more), so the small cell can hold forms that a film wouldn't. They were all three neutral ones whose filled level lay within 0.3 eV of the conduction edge, three of 13 from there to 0.7, and seven of nine at +1 within 0.6, but none of 13 deeper forms. With electrons kept at the defect, 39 levels moved by 0.05 eV (root mean square; 4% of that gap), and 81 formation energies by 0.06, but 20 others, in which more than five atoms move over 0.5 Å, by 0.18 (15%). At the same structures, 16 r²SCAN levels differed in VASP by 0.04 eV, and 40 formation energies by 0.07 (root mean squares; 3 and 5% of the gap). From each method's conduction edge, 29 levels lay on average 0.57 eV higher in r²SCAN than in the RPA with G₀W₀'s edge, and 0.40 higher in HSE06 (19 and 14% of G₀W₀'s gap). DD-PBE0's and HISS's differed from the RPA's by 2 and 5% of it (root mean squares), though their gaps are 17% wider. Those tests were made before the hydroxyl was searched at −1. With about twice the starts its energy stayed within 0.05 eV at 17 of 24 sites, fell at six, by up to 0.3 eV (about 25% of r²SCAN's gap), and rose at one, by 0.4. A site then also starts from the whole cell's other minima, which lowered about one in eight, by a median of 0.3 eV and up to 1.2. Others may be missed by as much. In cells eight times as large, 20 forms with two electrons trapped beside one H were relaxed again too. Five of the nine whose filled level lay over r²SCAN's conduction edge or within 0.3 eV of it gave them to the band, but none of 11 deeper ones. With their electrons kept, their levels moved by 0.05 eV (root mean square; 3% of r²SCAN's gap). With the hydroxyl, 13 r²SCAN levels differed in VASP by 0.02 eV (2% of the gap), and 11 lay on average 0.57 eV over the RPA's, HSE06's 0.36 over, DD-PBE0's 0.04 under and HISS's 0.06 over (19, 12, 1 and 2% of G₀W₀'s gap). The correction for images puts its whole charge at the H, which by a model of two point charges lowers its level by about 0.02 eV.", "lab_check": "We found no measured thermodynamic level or formation energy of this defect in an amorphous film, so those and their trends with composition are unchecked. r²SCAN and HSE06 make H a shallow donor in crystalline ZnO, In₂O₃ and β-Ga₂O₃, as H or muonium is observed to be, while DD-PBE0 and HISS put its (+1/−1) level 0.3 eV under β-Ga₂O₃'s conduction edge. In dense amorphous InGaZnO₄ each method makes the lowest H⁺ stabler than the lowest H⁻ up to the conduction edge, in all eight cells, and in HSE06 no neutral atom was stable at any of 58 sites, as measured carriers and muons imply. A hydroxyl beside two trapped electrons, which was searched after that check, is stabler than the cell's lowest H⁺ at the edge in one of them in DD-PBE0 and HISS, and in none in r²SCAN or HSE06. With no bar set, H⁻'s filled level there (at the 50 or so sites where it stood out from the valence band) was on average 27% shallower in HSE06 than a measured state that grows with H but may be OH's, and 3 to 6% deeper in HISS and DD-PBE0. Five of hydrogen's harmonic wavenumbers in crystalline ZnO and In₂O₃ were 5.3% from measured ones in r²SCAN (root mean square, with the stretches' anharmonicity taken out), which just misses our bar of 5%. HSE06's gap of amorphous InGaZnO₄ is 21% under measured ones, and DD-PBE0's and HISS's are 8 to 9% over.", "cell": {"atoms": "In7 Ga21 Zn42 O84", "side_Å": 12.43, "film's_density_g/cm³": 5.44}, "site": "cell 6, site 96, an O that was chosen at random, apart from its cell's others", "cell's_gap_eV": {"r²SCAN": 1.45, "HSE06": 2.62, "DD-PBE0": 3.69, "HISS": 3.51, "HSE06, relaxed": 2.67}, "calculated_static_permittivity_in_the_correction": 11.7, "charges": [{"charge": "+1", "starting_structures": "59, of which 18 went to another place or bonding", "hydrogen_is": "a hydroxyl", "hydrogen": [{"nearest_O_Å": 0.993, "next_O_Å": 1.77, "between_those_O_Å": 2.73, "nearest_O's_metals": "Zn at 1.97 Å (4 O), Zn at 2.07 Å (4 O), In at 2.34 Å (6 O)", "Bader_charge_e": 0.6}], "from_the_chosen_site_Å": 3.35, "film's_change": {"furthest_move": "Zn by 1.67 Å", "move_over_0.5_Å": "2 Zn, 8 O, 1 In and 1 Ga", "bonds_broken": "1 In–O, 1 Ga–O and 7 Zn–O", "bonds_made": "2 In–O, 1 Ga–O and 3 Zn–O"}, "atoms_within_3.5_Å_xyz": "H 0.00 0.00 0.00; O -0.97 -0.22 -0.05; O 1.50 0.94 -0.06; Zn -1.64 1.54 -0.63; Zn 1.60 0.03 -1.83; Zn -1.64 0.15 1.88; O 0.97 -1.89 -1.40; Zn 0.77 2.29 1.07; In -1.05 -2.36 -0.98; O -0.23 1.38 2.61; In 1.79 -2.33 0.55; O 2.14 -0.50 2.11; O 0.32 0.83 -3.00; O -0.64 3.09 0.03; O -0.24 -3.03 0.96; Ga 3.20 0.55 0.61; O -2.74 1.60 1.07", "H's_wavenumbers_cm⁻¹": [3180, 1092, 1025], "formation_energy_eV": {"r²SCAN": -0.66, "HSE06": -0.46, "DD-PBE0": -0.03, "HISS": -0.18, "HSE06, relaxed": -0.43}, "of_which_the_images'_correction_in_r²SCAN_eV": 0.07}, {"charge": "0", "searched_without": "any start from the hydroxyl beside trapped electrons, which with one electron may be a form too, and the lowest", "starting_structures": "2, of which 2 gave electrons to the conduction band", "no_form": "r²SCAN found none here, and the hybrids weren't tried."}, {"charge": "−1", "searched_as": "H⁻ on metal", "starting_structures": "45, of which 5 went to another place or bonding and 7 gave electrons to the conduction band", "hydrogen_is": "H on metal", "hydrogen": [{"nearest_O_Å": 2.464, "its_metals": "Zn at 1.57 Å (3 O), Zn at 1.85 Å (3 O)", "Bader_charge_e": -0.42}], "from_the_chosen_site_Å": 3.46, "film's_change": {"furthest_move": "O by 0.59 Å", "move_over_0.5_Å": "1 O", "bonds_broken": "2 Zn–O", "bonds_made": "1 Zn–O"}, "atoms_within_3.5_Å_xyz": "H 0.00 0.00 0.00; Zn 0.17 0.27 -1.53; Zn 1.44 0.64 0.96; O 1.48 -1.26 1.51; O -1.62 -1.81 0.51; Ga -0.21 -1.92 1.66; O 0.09 1.75 1.94; O -0.84 2.18 -1.35; O 2.04 -0.81 -1.73; O 2.45 1.66 -0.29; Zn 2.57 -1.74 -0.04; In -1.76 0.85 2.58; In -0.69 3.16 0.51; O -0.64 0.26 -3.25; O -2.64 1.94 0.98; Zn -1.44 -3.02 -0.99", "H's_wavenumbers_cm⁻¹": [1752, 909, 690], "highest_filled_Kohn–Sham_level_with_over_8%_on_H,_where_near_or_over_the_valence_edge_eV": {"r²SCAN": -1.01, "HSE06": -2.04, "DD-PBE0": -3.08, "HISS": -2.85, "HSE06, relaxed": -2.09}, "formation_energy_eV": {"r²SCAN": 1.18, "HSE06": 1.03, "DD-PBE0": 0.57, "HISS": 0.66, "HSE06, relaxed": 1.0}, "of_which_the_images'_correction_in_r²SCAN_eV": 0.11, "to_add_for_a_free_energy_eV": {"for its H, against 0.05 bar of H₂": {"100 °C": 0.32}}}, {"charge": "−1", "searched_as": "a hydroxyl beside two trapped electrons", "starting_structures": "96, of which 35 gave electrons to the conduction band, 21 went to another place or bonding and 4 trapped their charge elsewhere in the film", "hydrogen_is": "a hydroxyl", "hydrogen": [{"nearest_O_Å": 0.98, "next_O_Å": 1.78, "between_those_O_Å": 2.75, "nearest_O's_metals": "Zn at 2.01 Å (4 O), In at 2.24 Å (4 O)", "Bader_charge_e": 0.6}], "trapped_electrons": {"of_the_highest_filled_level": "In with 4 O has 17% (and gains 0.62 e), In with 3 O has 14% (and gains 0.55 e)", "closest_of_those_metals": "In–In at 2.84 Å, against 2.96 in the perfect film"}, "from_the_chosen_site_Å": 2.48, "film's_change": {"furthest_move": "O by 1.97 Å", "move_over_0.5_Å": "6 O, 2 In and 1 Ga", "bonds_broken": "6 In–O, 1 Ga–O and 3 Zn–O", "bonds_made": "2 In–O, 2 Ga–O and 1 Zn–O"}, "atoms_within_3.5_Å_xyz": "H 0.00 0.00 0.00; O 0.86 0.14 0.44; O -1.59 -0.33 -0.72; Zn 2.30 -0.16 -0.94; O 0.08 -2.32 1.09; Zn -0.65 -0.76 -2.43; In -1.91 -1.56 1.20; In 1.36 2.32 0.60; O 1.22 0.10 -2.56; In -1.17 2.86 -0.57; In 0.03 0.65 3.12; Ga -3.28 0.40 -0.60; Zn 0.39 -3.34 -0.50; Ga 1.53 -2.16 2.15; O 1.90 1.50 2.53", "H's_wavenumbers_cm⁻¹": [3404, 1044, 890], "trapped_electrons'_Kohn–Sham_level_eV": {"r²SCAN": -0.79, "HSE06": -1.56, "DD-PBE0": -2.53, "HISS": -2.19, "HSE06, relaxed": -1.57}, "formation_energy_eV": {"r²SCAN": 0.81, "HSE06": 0.49, "DD-PBE0": 0.05, "HISS": 0.22, "HSE06, relaxed": 0.45}, "of_which_the_images'_correction_in_r²SCAN_eV": 0.04, "relaxed_at_+1,_in_r²SCAN_at_the_lower_cutoff": {"over_the_form_given_at_+1_eV": 0.15, "film's_furthest_atom_from_its_first_place_Å": 1.27}}], "level_(+1/−1)_from_the_conduction_edge_eV": {"r²SCAN": 0.73, "HSE06": 0.47, "DD-PBE0": 0.04, "HISS": 0.2, "HSE06, relaxed": 0.44}, "that_level_with_each_form_at_−1_eV": {"searched as H⁻ on metal": {"r²SCAN": 0.92, "HSE06": 0.75, "DD-PBE0": 0.3, "HISS": 0.42, "HSE06, relaxed": 0.71}, "searched as a hydroxyl beside two trapped electrons": {"r²SCAN": 0.73, "HSE06": 0.47, "DD-PBE0": 0.04, "HISS": 0.2, "HSE06, relaxed": 0.44}}, "stable_charge_at_the_conduction_edge,_before_any_hop": {"r²SCAN": "+1", "HSE06": "+1", "DD-PBE0": "+1", "HISS": "+1", "HSE06, relaxed": "+1"}, "those_methods_agree_on_it": true, "notes": ["At charge +1, the film doesn't go back once the defect is undone, but in r²SCAN stays 0.33 eV over where it began."], "note_on_the_runs": "A run of rough relaxations has up to four, with the time of all and the steps of the longest.", "run_times": ["rough r²SCAN relaxations of a search, in our DFT code, 32 runs (154 to 155 atoms): 48 to 560 s each on 8 vCPUs (AMD EPYC).", "relaxations with a learned potential, and not DFT, 2 runs (155 atoms): 3 to 5 s each on one shared H100.", "r²SCAN relaxation and single point, in our DFT code, 6 runs (154 to 155 atoms): 198 to 801 s each on 8 vCPUs (AMD EPYC, Intel Xeon).", "single points in HSE06, DD-PBE0, HISS, with the search for lower states, in our DFT code, 3 runs (154 to 155 atoms): 36 to 52 s each on one H200.", "HSE06 relaxation and single point, in our DFT code, 3 runs (154 to 155 atoms): 23 to 30 s each on one H200.", "r²SCAN force constants by finite differences, in our DFT code, 3 runs (155 atoms): 222 to 395 s each on 8 vCPUs (AMD EPYC, Intel Xeon).", "the molecule H₂ in each method, in our DFT code (2 atoms): 46 s on one H200.", "rough r²SCAN relaxations of a search, in our DFT code, 26 runs (154 to 155 atoms): 208 to 1,463 s each on 4 vCPUs (AMD EPYC, Intel Xeon).", "single points in HSE06, DD-PBE0, HISS, with the search for lower states, in our DFT code (155 atoms): 47 s on one H100.", "HSE06 relaxation and single point, in our DFT code (155 atoms): 23 s on one H100.", "single points in r²SCAN, HSE06, DD-PBE0, HISS, with the search for lower states, in our DFT code (154 atoms): 112 s on one H200.", "single points in HSE06, with the search for lower states, in our DFT code (154 atoms): 38 s on one H200."]}